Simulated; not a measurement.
{"formula": "SrCaSn2As2", "space_group": "P4mm", "property": "Bader charges", "method": {"name": "r²SCAN+rVV10, with Bader's analysis of the density", "program": "our DFT code", "known_error": "In our tests on over 100 crystals, our DFT code's and VASP's mean charges of an element differed by 0.01 e in the median, and by about 0.3 e at most, in perchlorates, where our DFT code's match a calculation with all the electrons."}, "notes": ["A Bader charge is not an oxidation state: in a salt it's usually smaller, and in an alloy it also counts how the atoms share the space.", "Our own script averages the atoms' charges, and gives any maximum of the density on a bond between two like atoms of a non-metal or metalloid to those atoms.", "Electrons between the atoms, as in an electride, count as an atom's unless the density has a maximum there.", "The values leave out spin–orbit coupling."], "values": {"mean_charges_e": {"Sr": 1.41, "Ca": 1.46, "Sn": 0.04, "As": -1.47}, "mean_basin_volumes_Å3": {"Sr": 19.1, "Ca": 15.1, "Sn": 30.3, "As": 37.4}}, "structure": {"cell": {"a": 4.335, "c": 9.024}, "sites": [["Sr", "1a", 0, 0, 0], ["Ca", "1b", 0.5, 0.5, 0.3335], ["Sn", "1a", 0, 0, 0.6234], ["Sn", "1b", 0.5, 0.5, 0.7171], ["As", "1a", 0, 0, 0.3416], ["As", "1b", 0.5, 0.5, 0.0015]], "relaxed_in": "r²SCAN+rVV10", "starting_structure": "a calculated one from the Open Quantum Materials Database"}, "ground_state": {"method": "r²SCAN+rVV10", "program": "our DFT code", "energy_above_hull_meV_per_atom": 13, "magnetic_order": "none"}, "run_times": {"this_property": ["Our DFT code, r²SCAN+rVV10 single point with Bader charges (6 atoms, 512 k-points): 21 s on 4 vCPUs (AMD EPYC)."]}}